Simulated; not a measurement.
{"title": "A matched pair for the selective deposition of TaN: TaCl₅, with SiMe₃(NMe₂) as the inhibitor, on Cu(111) and on SiOCH", "precursor": "TaCl₅ [tantalum pentachloride]", "inhibitor": "SiMe₃(NMe₂) [(dimethylamino)trimethylsilane]", "co-reactant": "NH₃ [ammonia]", "series": ["Selective deposition: each precursor, after SiMe₃(NMe₂) [(dimethylamino)trimethylsilane], on two surfaces. The first is bare Cu(111), and the second is methylated amorphous SiO₂ (a model of SiOCH), with 2.8 Si–CH₃ and 1.4 OH per nm²"], "method": "Plane-wave PAW DFT, on periodic slabs. Learned potentials quenched any glass and proposed the poses and paths, and r²SCAN+rVV10 refined the lowest, so it gives the structures, bond lengths and charges. The other functionals' energies are single points on those structures, with hybrids only where the slab has a gap. A lower pose or path may exist, and only a few sorts of first reaction were searched. On a layer those were up to three sorts at what is left of the surface, and one attack on the inhibitor.", "known_errors": "Such calculations failed our test of whether they predict a measured selectivity. A kinetic rule, which we fixed beforehand, turned their energies into a call of growth on one surface, on the other, or with no selectivity. It was right for 22 of 50 published cases (44%), where always saying “no selectivity” is right for 25. Of the 25 selective cases it got 6 and had 3 backwards, and it called 9 of the other 25 selective. Where all the functionals agreed it was right for 19 of 38. On 24 further cases it got 11, as does that same guess. This tests the slabs, the energies and that rule together, and says nothing of any one energy's accuracy. The simpler comparisons of rates that are given here weren't tested themselves, and neither they nor the methods' agreement should be read as a forecast of whether or where a film grows. Each surface is one small, ideal patch, which is taken to stay as it is. A rate is that of the most reactive site that was found, however scarce, so a face with few such sites can seem as reactive as one with many. Steps, grain boundaries, dirt, later reactions, the precursor's decomposition in the gas and the growth of nuclei are left out, so a ratio of first steps' rates isn't a film's selectivity. This method's transition states missed our check against measurements: r²SCAN+rVV10 put 18 of 19, mostly of small molecules on silicon and metals, lower against the gas than experiments do, and was off by 0.38 eV on average (76% of their mean size, or 3.7 decades in a rate at 250 °C), and rev-vdW-DF2 by 0.30 eV (59%). A second check judged r²SCAN+rVV10's mean errors by pass marks that we fixed beforehand. Its measurements are mostly of small molecules, and its desorptions mostly of weakly bound ones, near 200 K. The 55 free-energy barriers to desorption from metals were 22% off, mostly too high, which passes, but is no better than guessing one value for all (rev-vdW-DF2 was 30% off, mostly too low, and misses). Without Au and Ag r²SCAN+rVV10's error is 32%, which would miss. The 31 on bare oxides and graphite were 18% off, which passes (rev-vdW-DF2 was 29% off, and misses). The 20 prefactors of desorption were 1.5 decades off, mostly too high, which only just passes, but is no better than guessing one value for all. The 16 free-energy barriers to a first reaction on metals were 26% off, mostly too low, which misses (rev-vdW-DF2 was 26% off, mostly too low, and misses). The 14 free-energy barriers to a layer's decomposition on metals were 51% off, mostly too high, which misses, and is no better than guessing one value for all (rev-vdW-DF2 was 50% off, and misses). The worst was four times too high, in a perfect layer that left its fragments no free site, and 3 more layers gave no value. The 10 chances that a precursor reacts at a collision were 4.2 decades off, too high in 8, which misses, and is no better than guessing one value for all (rev-vdW-DF2 was 4.0 decades off, too high in 8, and misses). About half of those references are our estimates from the dose that saturates a face, whereas the calculation is for its best site. The 12 chances that H₂ or CH₄ reacts at a collision with a metal were 1.6 decades off, too high in 12, which passes (rev-vdW-DF2 was 1.0 decades off, too high in 10, and passes). The 43 full layers' densities were 27% off, which misses. On metals the outcome was right for 42 of 43 molecules that react on heating, and 18 of 27 that leave whole, which misses. Another 5 of its slowest cases hadn't ended. No rate was checked for a precursor of Mo, Ru or Hf, on a native oxide, or for any precursor on a layer. The SiOCH slab may not be in its lowest form. ", "definitions": "Energies are electronic ones, in eV, with no zero-point term. A binding energy, a top and a reaction energy count from the surface and the molecule apart, and are negative where they lie lower. A reaction's top is its highest saddle, or what stands in for one, and its products may lie higher still. Its barrier is that top above the whole molecule's bound state, as it's given. No barrier was searched between that state and the gas or a path's start, so the desorption barrier is taken as the binding's size. A reaction's values are those of the site where its path was followed, and its product may lie lower at another. A table of the fastest reaction's rates takes each method's own fastest at each temperature. But on a layer each reaction's way in from the gas was followed too, and gives the top where it's the harder step. A layer's loss counts from the intact layer, with any co-reactant apart. It's that of one of the better-held molecules, so a weaker one may go sooner, and the last ones later. A method that has no value for it is given r²SCAN+rVV10's in the fates. Those and the uptakes are a freshly dosed layer's, before any co-reactant. A star marks what is bound to the surface, and ·H a molecule or ligand that has taken up a hydrogen.", "rates": {"about": "Rates are by transition-state theory, from each named method's energies on r²SCAN+rVV10's structures, with a value for each temperature. The spread is the range of the methods' logarithms. rev-vdW-DF2 and optB88-vdW are close kin, so their agreement shows little. Gases are ideal, with their translation, rigid rotation, symmetry number and spin. Calculated vibrations are r²SCAN+rVV10's harmonic ones, of the whole molecule and of the surface's light atoms that it engages. A small imaginary one counts as real, and any under 50 cm⁻¹ is raised to that. Vibrations from the clean face are r²SCAN+rVV10's harmonic ones for the same sort of state without the inhibitor, so they leave out any entropy that crowding takes. Estimated vibrations come from a rule of ours, which turns a gas's rigid motions into soft vibrations and is fitted to calculated ones, so their prefactors are only typical ones. On 919 calculated states, most of them outside that fit, it misses the free energy's thermal part by 12% on average (about 13-fold in a rate at 280 °C), and by far more with bulky ligands, so it's shifted to match a like calculated state where there is one. Every site is taken to cover 0.2 nm², to match the calculated one, to ignore its neighbours and to trap each molecule that strikes it while it's empty. Desorption follows from that by detailed balance. “At once” marks a constant over kT/h, about 10¹³ s⁻¹, where this theory fails and no spread is given. A reaction's rate is how fast an unreacted site is converted for good, if that were its only reaction. A product can fall back until its by-product leaves, or until a further step uses it up, which is assumed to take a second. Only the time that a site spends unreacted is counted, so a rate can exceed that step's. A layer's group that leaves as a molecule counts as lost only once it's in the gas. An H atom that splits off an arriving molecule on a metal is assumed not to return. The rate includes the wait for a molecule, so it can't exceed the collisions, and methods that all reach that limit may still differ on the barrier. Tunnelling, other conformers and a weakly bound molecule's free gliding are left out, so the spread isn't the whole error. These are single steps on an ideal face, and not rates of growth.", "celsius": [250, 400, 550], "pressures_Pa": {"precursor": 10, "inhibitor": 100, "co-reactant": 100}}, "surfaces": {"Cu(111)": {"is": "bare Cu(111)", "work_function_eV": {"r²SCAN+rVV10": 4.93}}, "SiOCH": {"is": "methylated amorphous SiO₂ (a model of SiOCH), with 2.8 Si–CH₃ and 1.4 OH per nm²", "note": "This is one patch of 1.5 nm² of one glass, whose sites differ from each other and from other patches'. It has strained small rings, and hollows about 5 Å deep. Its methyls are all on top, where a real low-k film also has them inside, and often pores.", "slab's_band_edges_from_the_vacuum_eV": {"r²SCAN+rVV10": {"highest_filled": -7.73, "lowest_empty": -1.43}, "HSE06-D3(BJ)": {"highest_filled": -8.57, "lowest_empty": -1.24}}}}, "precursor_on_the_clean_surfaces": {"Cu(111)": {"cell": "0.88 nm², 64 atoms before the gas, 4×4 k-points and 510 eV", "whole_molecule": {"held_by": "3 bonds between its Ta and the face's Cu and 6 bonds between its Cl and the face's Cu", "shortest_distances_Å": {"its Ta to the face's Cu": 2.52, "its Cl to the face's Cu": 2.42}, "its_most_stretched_bond": "Ta–Cl, by 10%", "bader_charge_of_the_bound_molecule_e": -0.6, "binding_energy_eV": {"r²SCAN+rVV10": -1.61, "rev-vdW-DF2": -0.98, "optB88-vdW": -1.0, "spread": "0.63 eV (39%)"}, "vibrations": "calculated", "desorption": {"log10_prefactor_per_second_at_400_C": 16.3, "log10_rate_constant_per_second": {"r²SCAN+rVV10": [2.1, 5.3, 7.3], "rev-vdW-DF2": [8.1, 10.0, 11.1], "optB88-vdW": [8.0, 9.9, 11.0], "spread": [6.0, 4.7, 3.8]}}}, "fastest_reaction_by_r²SCAN+rVV10_at_400_C": {"equation": "TaCl₅ → TaCl₄* + Cl*", "doubts": ["Some of these results are doubtful; see the notes after them."], "sort": "scission of its Ta–Cl bond", "lengths_at_its_top_Å": {"Ta–Cl, parting": 3.07}, "bader_charge_of_the_gas's_atoms_at_its_end_e": -0.82, "barrier_eV": {"r²SCAN+rVV10": 0.2, "rev-vdW-DF2": 0.23, "optB88-vdW": 0.23, "spread": "0.03 eV (15%)"}, "top_eV": {"r²SCAN+rVV10": -1.41, "rev-vdW-DF2": -0.75, "optB88-vdW": -0.77, "spread": "0.66 eV (47%)"}, "reaction_energy_eV": {"r²SCAN+rVV10": -2.05, "rev-vdW-DF2": -1.32, "optB88-vdW": -1.35, "spread": "0.73 eV (36%)"}, "vibrations": "calculated", "log10_prefactor_per_second_at_400_C": 12.4, "notes_on_the_results": {"doubts": ["By r²SCAN+rVV10 at 400 °C its product mostly falls back, so its rate rests on the assumed further step, and would be higher if that is quicker, as when its parts move apart on the metal or one of them desorbs.", "Its reaction energy is that of a lower form of the product, to which no way was calculated."]}}, "log10_rate_of_the_fastest_reaction_per_site_per_second": {"r²SCAN+rVV10": [3.8, 1.8, -0.8], "rev-vdW-DF2": [-1.0, -3.6, -5.3], "optB88-vdW": [-0.7, -3.4, -5.1], "spread": [4.8, 5.4, 4.5]}}, "SiOCH": {"cell": "1.45 nm², 109 atoms before the gas, 1×1 k-points and 540 eV", "whole_molecule": {"held_by": "1 bond between its Ta and the face's O and 1 hydrogen bond between its Cl and the face's H", "shortest_distances_Å": {"its Ta to the face's O": 2.27, "its Cl to the face's H": 2.46}, "bader_charge_of_the_bound_molecule_e": -0.05, "binding_energy_eV": {"r²SCAN+rVV10": -0.98, "rev-vdW-DF2": -0.8, "optB88-vdW": -1.02, "HSE06-D3(BJ)": -1.08, "ωB97M-V": -1.06, "spread": "0.28 eV (29%)"}, "vibrations": "calculated", "desorption": {"log10_prefactor_per_second_at_400_C": 17.3, "log10_rate_constant_per_second": {"r²SCAN+rVV10": [9.2, 11.0, 12.2], "rev-vdW-DF2": [10.9, 12.4, "at once"], "optB88-vdW": [8.9, 10.8, 12.0], "HSE06-D3(BJ)": [8.2, 10.3, 11.6], "ωB97M-V": [8.4, 10.4, 11.7], "spread": [2.7, 2.1, null]}}}, "fastest_reaction_by_r²SCAN+rVV10_at_400_C": {"equation": "O–H* + TaCl₅ → O–TaCl₄* + HCl", "sort": "exchange of its Cl with the face's O–H", "lengths_at_its_top_Å": {"O–H, parting": 1.34, "H–Cl, forming": 1.45, "Ta–O, forming": 2.02}, "barrier_eV": {"r²SCAN+rVV10": 0.64, "rev-vdW-DF2": 0.57, "optB88-vdW": 0.59, "HSE06-D3(BJ)": 0.65, "ωB97M-V": 0.76, "spread": "0.19 eV (30%)"}, "top_eV": {"r²SCAN+rVV10": -0.34, "rev-vdW-DF2": -0.24, "optB88-vdW": -0.43, "HSE06-D3(BJ)": -0.43, "ωB97M-V": -0.3, "spread": "0.19 eV (56%)"}, "reaction_energy_with_the_by_product_in_the_gas_eV": {"r²SCAN+rVV10": -0.38, "rev-vdW-DF2": -0.32, "optB88-vdW": -0.47, "HSE06-D3(BJ)": -0.54, "ωB97M-V": -0.5, "spread": "0.22 eV (58%)"}, "desorption_barrier_of_the_by_product_eV": {"r²SCAN+rVV10": 0.22, "rev-vdW-DF2": 0.15, "optB88-vdW": 0.23, "HSE06-D3(BJ)": 0.18, "ωB97M-V": 0.22, "spread": "0.08 eV (36%)"}, "vibrations": "calculated", "log10_prefactor_per_second_at_400_C": 12.8}, "log10_rate_of_the_fastest_reaction_per_site_per_second": {"r²SCAN+rVV10": [2.8, 2.0, 1.5], "rev-vdW-DF2": [1.8, 1.2, 0.9], "optB88-vdW": [3.5, 2.6, 2.1], "HSE06-D3(BJ)": [3.5, 2.6, 2.0], "ωB97M-V": [2.4, 1.7, 1.3], "spread": [1.7, 1.4, 1.2]}}}, "inhibitor_on_the_clean_surfaces": {"Cu(111)": {"cell": "0.88 nm², 64 atoms before the gas, 4×4 k-points and 510 eV", "whole_molecule": {"held_by": "no bond or hydrogen bond, going by distances", "shortest_distances_Å": {"its N to the face's Cu": 2.36}, "its_most_stretched_bond": "Si–N, by 4%", "bader_charge_of_the_bound_molecule_e": 0.0, "binding_energy_eV": {"r²SCAN+rVV10": -0.93, "rev-vdW-DF2": -0.66, "optB88-vdW": -0.81, "spread": "0.27 eV (29%)"}, "vibrations": "calculated", "desorption": {"log10_prefactor_per_second_at_400_C": 17.7, "log10_rate_constant_per_second": {"r²SCAN+rVV10": [9.7, 11.5, 12.6], "rev-vdW-DF2": [12.4, "at once", "at once"], "optB88-vdW": [10.9, 12.5, "at once"], "spread": [2.7, null, null]}}}, "fastest_reaction_by_r²SCAN+rVV10_at_400_C": {"equation": "SiMe₃(NMe₂) → C₅H₁₄NSi* + H*, by C–H scission", "doubts": ["Some of these results are doubtful; see the notes after them."], "sort": "scission of one of its C–H bonds", "lengths_at_its_top_Å": {"C–H, parting": 2.1}, "bader_charge_of_the_gas's_atoms_at_its_end_e": -0.26, "barrier_eV": {"r²SCAN+rVV10": 0.96, "rev-vdW-DF2": 0.87, "optB88-vdW": 0.94, "spread": "0.09 eV (9%)"}, "top_eV": {"r²SCAN+rVV10": 0.03, "rev-vdW-DF2": 0.21, "optB88-vdW": 0.13, "spread": "0.18 eV"}, "reaction_energy_eV": {"r²SCAN+rVV10": -0.37, "rev-vdW-DF2": -0.09, "optB88-vdW": -0.17, "spread": "0.28 eV (76%)"}, "vibrations": "calculated", "log10_prefactor_per_second_at_400_C": 13.3, "notes_on_the_results": {"doubts": ["By r²SCAN+rVV10 at 400 °C its H could return within a second, so its rate holds only if that H is carried off."]}}, "log10_rate_of_the_fastest_reaction_per_site_per_second": {"r²SCAN+rVV10": [0.7, 0.7, 0.7], "rev-vdW-DF2": [-1.0, -0.7, -0.4], "optB88-vdW": [-0.2, -0.1, 0.1], "spread": [1.7, 1.4, 1.1]}, "other_reactions": [{"equation": "SiMe₃(NMe₂) → SiMe₃* + NMe₂*", "r²SCAN+rVV10": {"top_eV": 0.87, "reaction_energy_eV": -0.45}, "notes_on_the_results": {"doubts": ["At 400 °C its product mostly falls back."]}}]}, "SiOCH": {"cell": "1.45 nm², 109 atoms before the gas, 1×1 k-points and 540 eV", "whole_molecule": {"held_by": "1 hydrogen bond between its N and the face's H", "shortest_distances_Å": {"its N to the face's H": 1.68}, "bader_charge_of_the_bound_molecule_e": 0.08, "binding_energy_eV": {"r²SCAN+rVV10": -0.84, "rev-vdW-DF2": -0.79, "optB88-vdW": -0.98, "HSE06-D3(BJ)": -0.88, "ωB97M-V": -0.82, "spread": "0.19 eV (23%)"}, "vibrations": "calculated", "desorption": {"log10_prefactor_per_second_at_400_C": 18.0, "log10_rate_constant_per_second": {"r²SCAN+rVV10": [11.0, 12.6, "at once"], "rev-vdW-DF2": [11.5, 13.0, "at once"], "optB88-vdW": [9.7, 11.5, 12.7], "HSE06-D3(BJ)": [10.6, 12.3, "at once"], "ωB97M-V": [11.2, 12.7, "at once"], "spread": [1.8, 1.5, null]}}}, "fastest_reaction_by_r²SCAN+rVV10_at_400_C": {"equation": "O–H* + SiMe₃(NMe₂) → O–SiMe₃* + HNMe₂", "sort": "exchange of its NMe₂ with the face's O–H", "lengths_at_its_top_Å": {"O–H, parting": 1.65, "H–N, forming": 1.05, "Si–O, forming": 2.31}, "barrier_eV": {"r²SCAN+rVV10": 0.56, "rev-vdW-DF2": 0.52, "optB88-vdW": 0.49, "HSE06-D3(BJ)": 0.58, "ωB97M-V": 0.5, "spread": "0.09 eV (16%)"}, "top_eV": {"r²SCAN+rVV10": -0.28, "rev-vdW-DF2": -0.27, "optB88-vdW": -0.49, "HSE06-D3(BJ)": -0.3, "ωB97M-V": -0.32, "spread": "0.22 eV (79%)"}, "reaction_energy_with_the_by_product_in_the_gas_eV": {"r²SCAN+rVV10": -1.0, "rev-vdW-DF2": -0.93, "optB88-vdW": -1.06, "HSE06-D3(BJ)": -1.07, "ωB97M-V": -1.02, "spread": "0.14 eV (14%)"}, "desorption_barrier_of_the_by_product_eV": {"r²SCAN+rVV10": 0.41, "rev-vdW-DF2": 0.4, "optB88-vdW": 0.57, "HSE06-D3(BJ)": 0.46, "ωB97M-V": 0.45, "spread": "0.17 eV (41%)"}, "vibrations": "calculated", "log10_prefactor_per_second_at_400_C": 11.9}, "log10_rate_of_the_fastest_reaction_per_site_per_second": {"r²SCAN+rVV10": [0.3, 0.0, -0.2], "rev-vdW-DF2": [0.2, -0.1, -0.3], "optB88-vdW": [2.2, 1.5, 1.1], "HSE06-D3(BJ)": [0.4, 0.1, -0.1], "ωB97M-V": [0.6, 0.2, 0.0], "spread": [2.0, 1.6, 1.4]}}}, "inhibitor_layers": {"Cu(111)": {"form": "a layer of SiC₅H₁₄N from SiMe₃(NMe₂), held by C–Cu bonds (SiMe₃(NMe₂) → SiC₅H₁₄N* + ½ H₂)", "height_Å": 6.2, "bonds_to_the_face": {"C–Cu": {"for_each_molecule": 1.5, "mean_Å": 2.17}, "N–Cu": {"for_each_molecule": 0.2, "mean_Å": 2.19}}, "share_of_the_face_hidden_from_above": 0.98, "widest_opening_from_above_Å": 0.5, "widest_opening_with_one_missing_Å": 5.2, "energy_of_adding_the_first_eV": {"r²SCAN+rVV10": -0.1, "rev-vdW-DF2": 0.21, "optB88-vdW": 0.15, "spread": "0.31 eV (310%)"}, "notes_on_the_results": {"doubts": ["By r²SCAN+rVV10 this form wouldn't be taken up in 100 s at 100 Pa and then stay for a second, between 100 and 300 °C, so the layer may not form.", "At 200 °C, with the inhibitor at 100 Pa and what it gives off at 0.1 Pa, this layer's free energy is about 2.2 eV a cell above that of the clean face, by r²SCAN+rVV10 and a lone molecule's thermal terms. So it would fill only with more of the inhibitor, or less of that gas."]}}, "SiOCH": {"form": "a layer of SiC₃H₉ from SiMe₃(NMe₂), held by Si–O bonds, in place of some of the face's H (SiMe₃(NMe₂) + H* → SiC₃H₉* + C₂H₇N)", "doubts": ["Some of these results are doubtful; see the notes after them."], "molecules_in_the_cell": 1, "molecules_per_nm2": 0.7, "height_Å": 3.1, "bonds_to_the_face": {"Si–O": {"for_each_molecule": 1.0, "mean_Å": 1.65}}, "share_of_the_face_hidden_from_above": 0.2, "widest_opening_from_above_Å": 10.4, "face's_protons_left_in_the_cell": {"O–H": 1}, "energy_of_adding_the_first_eV": {"r²SCAN+rVV10": -1.0, "rev-vdW-DF2": -0.94, "optB88-vdW": -1.09, "HSE06-D3(BJ)": -1.1, "ωB97M-V": -1.03, "spread": "0.16 eV (16%)"}, "loss_by_NH₃": {"equation": "C₃H₉Si* + NH₃ → C₃H₁₁NSi + H*", "top_eV": {"r²SCAN+rVV10": 1.03, "rev-vdW-DF2": 0.97, "optB88-vdW": 0.95, "HSE06-D3(BJ)": 1.1, "ωB97M-V": 1.06, "spread": "0.15 eV (15%)"}, "reaction_energy_with_the_by_product_in_the_gas_eV": {"r²SCAN+rVV10": 1.0, "rev-vdW-DF2": 0.96, "optB88-vdW": 1.12, "HSE06-D3(BJ)": 1.1, "ωB97M-V": 1.04, "spread": "0.16 eV (16%)"}, "vibrations": "calculated", "log10_rate_per_molecule_per_second": {"r²SCAN+rVV10": [-9.6, -7.1, -5.5], "rev-vdW-DF2": [-9.1, -6.7, -5.2], "optB88-vdW": [-8.8, -6.6, -5.1], "HSE06-D3(BJ)": [-10.2, -7.7, -6.0], "ωB97M-V": [-9.9, -7.4, -5.7], "spread": [1.4, 1.1, 0.9]}}, "notes_on_the_results": {"doubts": ["The layer that we call full hides 20% of the face, not counting the face's own groups, and has an opening 10.4 Å wide. One more molecule can be added, and only our criterion on its energy stops the layer there."]}}}, "precursor_on_a_full_layer": {"Cu(111)": "It wasn't calculated, since this layer isn't shown to stay at any of these temperatures, by any of the methods.", "SiOCH": {"cell": "1.45 nm², with 121 atoms in the slab and its layer, 1×1 k-points and a cutoff of 540 eV", "whole_molecule": {"held_by": "no bond or hydrogen bond, going by distances", "shortest_distances_Å": {"its Cl to the face's H": 2.76}, "height_of_its_Ta_above_the_undisturbed_layer's_highest_heavy_atom_Å": -0.5, "bader_charge_of_the_bound_molecule_e": 0.01, "binding_energy_eV": {"r²SCAN+rVV10": -0.52, "rev-vdW-DF2": -0.45, "optB88-vdW": -0.71, "HSE06-D3(BJ)": -0.73, "ωB97M-V": -0.59, "spread": "0.28 eV (54%)"}, "vibrations": "estimated", "desorption": {"log10_rate_constant_per_second": {"r²SCAN+rVV10": ["at once", "at once", "at once"], "rev-vdW-DF2": ["at once", "at once", "at once"], "optB88-vdW": [11.2, 12.5, 13.2], "HSE06-D3(BJ)": [11.1, 12.3, 13.1], "ωB97M-V": [12.3, "at once", "at once"]}}}, "fastest_reaction_by_r²SCAN+rVV10_at_400_C": {"equation": "O–[C₃H₉Si]* + TaCl₅ → O–TaCl₄* + [C₃H₉Si]Cl, where the inhibitor's group is in square brackets", "sort": "an attack across the Si–O bond that anchors the inhibitor", "lengths_at_its_top_Å": {"Si–O, parting": 2.31, "Si–Cl, forming": 2.51, "Ta–O, forming": 2.13}, "barrier_eV": {"r²SCAN+rVV10": 1.7, "rev-vdW-DF2": 1.71, "optB88-vdW": 1.72, "HSE06-D3(BJ)": 1.88, "ωB97M-V": 1.58, "spread": "0.30 eV (18%)"}, "reaction_energy_with_the_by_product_in_the_gas_eV": {"r²SCAN+rVV10": -0.18, "rev-vdW-DF2": -0.15, "optB88-vdW": -0.15, "HSE06-D3(BJ)": -0.28, "ωB97M-V": -0.23, "spread": "0.13 eV (72%)"}, "desorption_barrier_of_the_by_product_eV": {"r²SCAN+rVV10": 0.55, "rev-vdW-DF2": 0.46, "optB88-vdW": 0.7, "HSE06-D3(BJ)": 0.63, "ωB97M-V": 0.63, "spread": "0.24 eV (44%)"}, "vibrations": "estimated", "log10_prefactor_per_second_at_400_C": 12.2}, "log10_rate_of_the_fastest_reaction_per_site_per_second": {"rev-vdW-DF2": [-13.1, -10.4, -8.6], "optB88-vdW": [-10.8, -8.6, -7.1], "HSE06-D3(BJ)": [-12.2, -9.6, -8.0], "ωB97M-V": [-10.6, -8.4, -7.0]}}}, "precursor_on_a_layer_with_one_molecule_missing": {"Cu(111)": "It wasn't calculated, since this layer isn't shown to stay at any of these temperatures, by any of the methods.", "SiOCH": "The cell holds one molecule, so this is the clean surface."}, "comparison": {"about": "These are calculated steps on ideal slabs, and no forecast of whether or where a film grows, even where the methods agree. A rule that we built on such steps called 22 of 50 published cases of selective deposition rightly (44%), where always saying “no selectivity” gets 25. What follows comes from the same states as the rates above. The precursor's uptake is how often an empty site gains it for at least a second. Where the bound molecule stays that long, every collision is assumed to count, less any that a calculated saddle before that state turns back. Otherwise it's the collisions times the chance of its likeliest reaction that leaves its central atom there. It has a range where a product can fall back or carry that atom off, or where the whole molecule, if it ignored its neighbours, would fill most sites but leaves within a second, as the further step that uses that state up takes a second or no time. Where r²SCAN+rVV10 has a by-product leave within that second, its calculated exit is the further step, and gives no range. By our own criterion the inhibitor stays where a lone molecule takes the layer's form within 100 s at 100 Pa, and then can't return to the gas within a second. A form that loses an H to a metal, or an acidic one to a bare metallic nitride's N or a metal's adsorbed O (whose hop to the metal is assumed), stays instead unless it's over 0.2 eV uphill in free energy, with that H adsorbed or gone as H₂ at 0.1 Pa, and always where we lack the H's energy. The layer is then taken to be complete, unless heat removes one of its molecules, or takes one over the top of a scission on a metal (other than a β hydrogen's), within a second, which may only thin it, and the precursor then has no rate. Nor has it where a form that wouldn't last crosses such a top, or loses one of two fragments other than H, sooner than it returns to the gas. Otherwise, where no form stays the surface is taken to be clean, though a few molecules may still break there, and where only another form does, whose layer wasn't calculated, the precursor has no rate. A layer is full by our own cut-off on what a further molecule gains, and a missing molecule's site is as it was before the inhibitor came. Further bonds, cross-links and reactions of a molecule's leftover ligands are left out, and only a few sorts of loss were searched. A form that has given off a by-product is assumed not to return, though on a hydroxylated oxide it might, by taking a neighbouring OH's proton.", "the_inhibitor's_fate": {"Cu(111)": {"r²SCAN+rVV10": ["doesn't stay", "doesn't stay", "doesn't stay"], "rev-vdW-DF2": ["doesn't stay", "doesn't stay", "doesn't stay"], "optB88-vdW": ["doesn't stay", "doesn't stay", "doesn't stay"]}, "SiOCH": {"note": "These leave out its decomposition, which has no calculated rate.", "r²SCAN+rVV10": ["stays", "stays", "stays"], "rev-vdW-DF2": ["stays", "stays", "stays"], "optB88-vdW": ["stays", "stays", "stays"], "HSE06-D3(BJ)": ["stays", "stays", "stays"], "ωB97M-V": ["stays", "stays", "stays"]}}, "log10_of_the_precursor's_uptake_on_Cu(111)_over_that_on_SiOCH": {"without the inhibitor": {"r²SCAN+rVV10": [1.3, "-0.2 to 2.0", "-2.3 to 2.5"], "rev-vdW-DF2": ["-2.8 to 2.3", "-4.8 to 2.7", "-6.1 to 2.8"], "optB88-vdW": ["-4.2 to 0.6", "-6.0 to 1.3", "-7.1 to 1.6"], "spread": [5.5, 5.8, 4.8]}}, "at_400_C": {"the inhibitor": "By r²SCAN+rVV10, on Cu(111) the inhibitor doesn't stay, and on SiOCH it stays. On SiOCH one more molecule would still lower the free energy, by about 0.4 eV, so a real layer may be denser, and may block better. On SiOCH the layer that we call full hides only 20% of the face, not counting any groups of the face's own. On SiOCH no rate is given for the layer's loss by heat.", "without the inhibitor": "By r²SCAN+rVV10, on Cu(111) the precursor is taken up by reacting (TaCl₅ → TaCl₄* + Cl*), at about 10^2 s⁻¹, or at about 10^4 s⁻¹ if that product, which can fall back, is used up at once. On SiOCH the precursor is taken up by reacting (O–H* + TaCl₅ → O–TaCl₄* + HCl), at about 10^2 s⁻¹. Its calculated uptake is left undecided between the two by all 3 methods. It's over 1 s⁻¹ on both by r²SCAN+rVV10."}}, "run_times": {"about": "Measured hours of all the calculations that this pair draws on, most of which other records share. A card is a GPU.", "programs": ["dft", "dft", "PET-MAD-S 1.6.0", "simple-dftd3 1.7"], "r²SCAN+rVV10": {"core_hours": 559.36}, "rev-vdW-DF2": {"core_hours": 50.03}, "optB88-vdW": {"core_hours": 50.24}, "HSE06-D3(BJ)": {"core_hours": 23.69, "card_hours": 0.09}, "ωB97M-V": {"core_hours": 32.43, "card_hours": 0.17}, "searches, and other runs": {"core_hours": 304.49, "card_hours": 0.12}}}